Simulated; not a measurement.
{"formula": "AgCuIn2Se4", "space_group": "I-4", "property": "effective masses", "method": {"name": "r²SCAN+rVV10 without spin–orbit coupling or phonons, as the bare bands' conductivity masses, averaged over each edge's carriers at 300 K", "program": "The DFT code and BoltzTraP2 26.3.1"}, "notes": ["A carrier's mass is the harmonic mean over directions.", "The distance to the next band is the least at one k-point, among the states within 0.1 eV of the edge.", "A density-of-states mass gives the effective density of states at 300 K, and can lie under the conductivity mass where a band isn't parabolic.", "Spin–orbit coupling on its heavy atoms can change the masses markedly.", "The remaining notes are on the crystal's structure and ground state.", "r²SCAN+rVV10 puts Cu's and Ag's filled d levels too high, so such a compound's gap is typically 0.6 to 1.1 eV too narrow, and can close."], "caution": "Some of these results are doubtful; see the notes after them.", "values": {"electron_mass_mₑ": 0.042, "electron_masses_by_direction_mₑ": {"in the ab plane": 0.044, "along c": 0.038}, "electron_density_of_states_mass_mₑ": 0.033, "effective_density_of_conduction_states_at_300_K_per_cm3": 1.5e+17, "conduction_bottom_at": "Γ", "distance_to_the_next_conduction_band_eV": 2.15, "hole_mass_mₑ": 0.78, "hole_masses_by_direction_mₑ": {"in the ab plane": 0.82, "along c": 0.7}, "hole_density_of_states_mass_mₑ": 1.1, "effective_density_of_valence_states_at_300_K_per_cm3": 3e+19, "valence_top_at": "Γ", "distance_to_the_next_valence_band_eV": 0.0}, "structure": {"cell": {"a": 5.914, "c": 11.824}, "sites": [["Ag", "2a", 0, 0, 0], ["Cu", "2c", 0, 0.5, 0.25], ["In", "2b", 0, 0, 0.5], ["In", "2d", 0, 0.5, 0.75], ["Se", "8g", 0.234, 0.2628, 0.3678]], "relaxed_in": "r²SCAN+rVV10", "starting_structure": "a calculated one from the Materials Project"}, "ground_state": {"method": "r²SCAN+rVV10", "program": "dft", "energy_above_hull_meV_per_atom": 4, "magnetic_order": "none"}, "notes_on_the_results": {"notes": ["The gap of these bands, 0.11 eV, is well under HSE06's with spin–orbit coupling, 0.74, so a light band's mass is probably too light."], "on_the_method": {"known_error": "These bands' gap is far from HSE06's, which our tests don't cover, and a light band's mass can then be off by a factor of two or more."}}, "run_times": {"this_property": ["r²SCAN+rVV10 single point with band energies (8 atoms, 128 k-points, bands at 39 k-points): 62 s on 4 vCPUs (Intel Xeon).", "r²SCAN+rVV10 single point with band energies, 5 runs (8 atoms, 128 k-points): from 42 s (bands at 267 k-points) to 56 s (bands at 320 k-points) on 16 vCPUs, summing to 3.9 min.", "BoltzTraP2, band interpolation and Boltzmann transport (8 atoms, 4 bands, 725 irreducible k-points): 20 s on 4 vCPUs (Intel Xeon).", "Together these used 68 vCPU-minutes."]}}